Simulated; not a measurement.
{"title": "I* + H* → HI(g), at facing atoms of two dimer rows (Si–I and Si–H) on Si(001)-2×1", "sort": "recombinative desorption", "process": "epitaxy on Si from the vapour, or its doping, pretreatment or contamination", "equation": "I* + H* → HI(g)", "surface": "Si(001)-2×1: rows of dimers, eight to a cell. It is clean but for the reacting site. The site is facing atoms of two dimer rows (Si and Si), of which the first bears I and the second H. In the equation, * marks a group on the surface.", "series": [{"series": "recombinative desorption, as the reaction changes (crystal: Si; face: (001)-2×1; cover of the other sites: none; site: facing atoms of two dimer rows)", "what_changes": "the reaction", "here": "I* + H* → HI(g), at facing atoms of two dimer rows (Si–I and Si–H)"}, {"series": "recombinative desorption, as the site changes (reaction: I* + H* → HI(g); crystal: Si; face: (001)-2×1; cover of the other sites: none)", "what_changes": "the site", "here": "at facing atoms of two dimer rows (Si–I and Si–H)"}, {"series": "recombinative desorption, as the crystal changes (reaction: I* + H* → HI(g); face: (001)-2×1; cover of the other sites: none; site: facing atoms of two dimer rows)", "what_changes": "the crystal", "here": "Si, at facing atoms of two dimer rows (Si–I and Si–H)"}, {"series": "recombinative desorption, as the cover of the other sites changes (reaction: I* + H* → HI(g); crystal: Si; face: (001)-2×1; at facing atoms of two dimer rows (Si–I and Si–H))", "what_changes": "the cover of the other sites", "here": "none"}, {"series": "recombinative desorption, as the site's atoms change (reaction: I* + H* → HI(g); crystal: Si; face: (001)-2×1; cover of the other sites: none; site: facing atoms of two dimer rows)", "what_changes": "the site's atoms", "here": "at facing atoms of two dimer rows (Si–I and Si–H)"}], "method": {"slab": "The slab has 7 atomic layers, and was built at the bulk's r²SCAN+rVV10 lattice constants. Its lowest two layers are held, as is the underside's ending of H. The top's reconstruction and cover were chosen, and weren't tested against others. For this record DFT relaxed all but the 64 held atoms of the slab's 146 (Si₁₁₂H₃₃I), in a periodic cell of 15.37 by 15.37 Å at 90° (2.36 nm²) that is 25 Å high.", "dft": "Plane-wave PAW DFT in our DFT code, with a cutoff of 510 eV (around which the plane waves fade out), the single k-point (0.25, 0.25), Gaussian smearing of 0.02 eV and a dipole correction. Each gas is one molecule in a box, at the same cutoff. Structures were converged on r²SCAN+rVV10's own forces, to 0.03 eV/Å unless a doubt says otherwise, by our optimiser, in which a learned potential only chooses the next point. Each energy is then a single point with a search for lower electronic states, magnetic ones included. The values in HSE06-D3(BJ), rev-vdW-DF2 and RPBE are such single points on r²SCAN+rVV10's structures, and not those methods' own minima or saddles. RPBE has no dispersion term, so can put a state that dispersion binds, as it does a large adsorbed molecule, far too high.", "search": "Paths were searched with the potential PET-MAD (PET-MAD-S 1.6, learned from r²SCAN without spin), with D3(BJ) added. From 1 choice of reacting atoms it relaxed 80 poses with the bonds half made, tried to climb from 3 of them to saddles, and drove the bonds from 10 other starts, and found 10 paths, repeats included. One of the lowest paths was then tried in DFT. A lower path, or another reaction altogether, may exist.", "zero_point_terms": "They are harmonic, from the vibrations of 10 atoms at and around the reacting bonds, with all the others held. Each is for r²SCAN+rVV10's own states, and needn't suit a method whose value is between others."}, "known_errors": ["This sort of step missed our check against measurements. Against 6 measured barriers to the desorption of H₂ from Si, Ge and diamond, and of HCl and HBr from Ge, with zero-point terms added and the lowest of our mechanisms for each, r²SCAN+rVV10 was off by 0.33 eV on average (15% of their mean size), and too high in 4. On the same structures the error was 0.34 eV (15%) in HSE06-D3(BJ), 0.43 eV (19%) in rev-vdW-DF2, 0.49 eV (21%) in RPBE. Of 8 differences over 0.3 eV between those cases, r²SCAN+rVV10 had the right sign in 8, and was off by 0.63 eV (39%) on average. Most of the references rest on desorption peaks with an assumed prefactor, and are uncertain by about 15%. The largest misses, on diamond, are each for one mechanism. ", "In 94 random steps of this kind, a second search with two to four times the tries found a path more than 0.1 eV lower, or one with no barrier, in 6, where barriers averaged 1.0 eV. Six slower ones hadn't ended, and neither search can find a mechanism that wasn't among its routes.", "On our structures, mostly of non-metals, VASP's single points repeated 133 of r²SCAN+rVV10's barriers to 0.008 eV on average (1% of their mean size), and 159 reaction energies to 0.012 eV (1%). A finer k-mesh moved such values by under 0.01 eV on average (under 1%), and by 0.17 eV at most.", "Energies are electronic ones, extrapolated to no smearing, with no zero-point, thermal or entropy terms and no spin–orbit coupling. They hold for this slab and coverage, and the slab's size wasn't varied for this case."], "doubts": ["Some of these results are doubtful; see the notes after them."], "reacting_bonds": {"site_and_mechanism": "the two groups join and leave", "bonds_to_form": ["I145–H146"], "bonds_to_break": ["Si10–H146"], "bonds_free_to_break_or_stay": ["Si11–I145"]}, "outcome": "No saddle was found. The atoms were dragged into the product's bonding, and fell out of it when they were let go. So as far as it was followed, the step needs only the rise to the products apart. The rest of the way to the gas wasn't calculated.", "values": [{"quantity": "rise with no saddle", "definition": "The energy of the products apart less that of the surface before the step. r²SCAN+rVV10 found no saddle on the way. The other methods didn't test for one.", "eV": {"r²SCAN+rVV10": 2.86, "HSE06-D3(BJ)": 2.84, "rev-vdW-DF2": 2.38, "RPBE": 1.98}, "agreement": "The slab's 3 methods with dispersion span 0.48 eV, or 17% of r²SCAN+rVV10's value.", "zero_point_term_to_add_eV": {"r²SCAN+rVV10": -0.11}}, {"quantity": "reaction energy", "definition": "The energy of the products apart less that of the surface before the step. It's negative where the step releases energy. The surface after is the lowest of 3 relaxed forms.", "eV": {"r²SCAN+rVV10": 2.86, "HSE06-D3(BJ)": 2.84, "rev-vdW-DF2": 2.38, "RPBE": 1.98}, "agreement": "The slab's 3 methods with dispersion agree on the sign, and span 0.48 eV, or 17% of r²SCAN+rVV10's value. RPBE, without dispersion, has the same sign as r²SCAN+rVV10.", "zero_point_term_to_add_eV": {"r²SCAN+rVV10": -0.11}}], "notes": ["HSE06-D3(BJ)'s values are less sure, since the program warned of the surface before the step and the surface after the step (dispersion reference change)."], "states": {"about": "All of these are r²SCAN+rVV10's, unless a key names another method. An atom's number is its place in the cell, and a bonded neighbour is any atom within about 1.3 times the sum of the covalent radii, which at a saddle can be a mere contact. Energies count from the surface before the step, with any arriving gas far away. Stiff vibrations are the harmonic ones above 1300 cm⁻¹, of the atoms around the reacting bonds alone. Bader's charges are left out where their basins were doubtful, and on a slab with covalent bonds between like atoms, where their signs can mislead. Löwdin's are on another scale, and are too positive by the electrons that their orbitals miss, as their mean shows. Atoms' moments are Hirshfeld's. A slab's gap and edges are those of the whole thin slab at its k-points, surface states and underside included, so they aren't the material's own. Those points omit Γ, so they can overstate even the slab's gap, and serve only to compare states. Where a molecule has no bound empty level, its LUMO is a state of its box. The dipole is the whole cell's, and is positive where its positive end is on top.", "in_order": [{"state": "the surface before the step", "is": "a minimum", "energy_eV": 0.0, "lengths_Å": {"I145–H146": 3.86, "Si10–H146": 1.49, "Si11–I145": 2.48}, "stiff_vibrations_per_cm": [2180], "bonded_neighbours_Å": {"Si10": "H146 1.49, Si26 2.36, Si22 2.36, Si9 2.39", "Si11": "Si23 2.36, Si27 2.36, Si12 2.40, I145 2.48", "I145": "Si11 2.48", "H146": "Si10 1.49"}, "loewdin_charges_e": {"Si10": 0.19, "Si11": 0.18, "I145": -0.1, "H146": -0.03, "mean of all atoms": 0.04}, "moments_muB": {"cell": 0.0, "Si9": 0.58, "Si12": -0.57}, "gap_eV": {"r²SCAN+rVV10": 0.59, "HSE06-D3(BJ)": 0.92}, "band_edges_from_the_vacuum_eV": {"r²SCAN+rVV10": {"highest_filled": -5.24, "lowest_empty": -4.65}, "HSE06-D3(BJ)": {"highest_filled": -5.39, "lowest_empty": -4.47}}, "dipole_e_Å": -0.32}, {"state": "the path's start", "is": "a minimum", "energy_eV": 0.0, "lengths_Å": {"I145–H146": 3.86, "Si10–H146": 1.49, "Si11–I145": 2.48}}, {"state": "the path's end", "is": "no minimum, but the point to which the atoms were dragged", "energy_eV": 2.67, "lengths_Å": {"I145–H146": 1.62, "Si10–H146": 3.51, "Si11–I145": 4.64}}, {"state": "the surface after the step", "is": "a minimum", "bonded_neighbours_Å": {"Si10": "Si9 2.34, Si26 2.39, Si22 2.39", "Si11": "Si27 2.33, Si23 2.33, Si12 2.34"}, "loewdin_charges_e": {"Si10": -0.12, "Si11": 0.24, "mean of all atoms": 0.04}, "gap_eV": {"r²SCAN+rVV10": 0.58, "HSE06-D3(BJ)": 0.96}, "band_edges_from_the_vacuum_eV": {"r²SCAN+rVV10": {"highest_filled": -5.35, "lowest_empty": -4.76}, "HSE06-D3(BJ)": {"highest_filled": -5.51, "lowest_empty": -4.55}}, "dipole_e_Å": -0.33}, {"state": "the leaving gas", "is": "a molecule of HI", "lengths_Å": {"I145–H146": 1.61}, "stiff_vibrations_per_cm": [2318], "bonded_neighbours_Å": {"I145": "H146 1.61", "H146": "I145 1.61"}, "loewdin_charges_e": {"I145": -0.04, "H146": 0.11, "mean of all atoms": 0.04}, "homo_lumo_gap_eV": {"r²SCAN+rVV10": 5.61, "HSE06-D3(BJ)": 6.19}}]}, "structures": {"about": "Positions in Å of the reacting groups and the atoms that hold them, with the vacuum along +z. The slab is periodic in its plane, so two bonded atoms may be printed a cell apart. The minima and saddles are r²SCAN+rVV10's.", "the path's start": "Si9 0.67 7.69 14.90; Si10 3.05 7.69 15.01; Si11 8.31 7.69 14.92; Si12 10.72 7.69 14.94; Si22 3.74 5.80 13.76; Si23 7.79 5.69 13.78; Si26 3.74 9.57 13.76; Si27 7.79 9.69 13.78; I145 7.37 7.69 17.21; H146 3.60 7.69 16.39", "the surface after the step": "Si9 0.99 7.69 14.53; Si10 3.22 7.69 15.26; Si11 8.68 7.69 14.54; Si12 10.90 7.69 15.26; Si22 3.74 5.87 13.80; Si23 7.79 5.66 13.80; Si26 3.74 9.50 13.80; Si27 7.79 9.72 13.80"}, "notes_on_the_results": {"doubts": ["A further relaxation, which began with an unpaired electron on each lone dangling bond, lowered the surface before the step by 0.27 eV in r²SCAN+rVV10, and the values use that form. The way to it wasn't calculated, and any other state with two such bonds may be too high by about as much.", "The total spin changes between the surface before the step and the path's start. The crossing between the spin states wasn't calculated, and may lie higher or slow the step.", "The total spin changes between the path's start and the path's end. The crossing between the spin states wasn't calculated, and may lie higher or slow the step."]}, "run_times": ["relaxations with the learned potential PET-MAD and D3(BJ) (146 atoms): 64 s on 8 vCPUs (AMD EPYC).", "r²SCAN+rVV10 relaxation in our DFT code, with the learned potential PET-MAD choosing the steps, 9 runs (144 to 148 atoms): 52 to 473 s each on 16 vCPUs (AMD EPYC, Intel Xeon).", "r²SCAN+rVV10 single point in our DFT code, with a search for lower electronic states, 11 runs (144 to 146 atoms): 122 to 969 s each on 16 vCPUs (AMD EPYC, Intel Xeon).", "search for the step's paths with the learned potential PET-MAD and D3(BJ) (146 atoms): 1,376 s on 16 vCPUs (AMD EPYC).", "r²SCAN+rVV10 search for saddles and their ends in our DFT code, with the learned potential PET-MAD choosing the steps (146 atoms): 4,879 s on 16 vCPUs (Intel Xeon).", "r²SCAN+rVV10 relaxation of a molecule in our DFT code, with the learned potential PET-MAD choosing the steps (2 atoms): 18 s on 8 vCPUs (AMD EPYC).", "r²SCAN+rVV10 single point of a molecule in our DFT code, with a search for lower electronic states (2 atoms): 13 s on 8 vCPUs (AMD EPYC).", "rev-vdW-DF2 single point of a molecule in our DFT code, with a search for lower electronic states (2 atoms): 13 s on 8 vCPUs (AMD EPYC).", "RPBE single point of a molecule in our DFT code, with a search for lower electronic states (2 atoms): 8 s on 8 vCPUs (AMD EPYC).", "HSE06-D3(BJ) single point of a molecule in our DFT code, with a search for lower electronic states (2 atoms): 14 s on 8 vCPUs (AMD EPYC).", "rev-vdW-DF2 single point in our DFT code, with a search for lower electronic states, 2 runs (144 to 146 atoms): 55 to 140 s each on 16 vCPUs (AMD EPYC).", "RPBE single point in our DFT code, with a search for lower electronic states, 2 runs (144 to 146 atoms): 44 to 129 s each on 16 vCPUs (AMD EPYC, Intel Xeon).", "HSE06-D3(BJ) single point in our DFT code, with a search for lower electronic states (146 atoms): 32 s on one H100.", "HSE06-D3(BJ) single point in our DFT code, with a search for lower electronic states (144 atoms): 22 s on one H200.", "r²SCAN+rVV10 force constants by finite differences in our DFT code, 2 runs (144 to 146 atoms): 828 to 4,925 s each on 16 vCPUs (Intel Xeon).", "r²SCAN+rVV10 force constants by finite differences in our DFT code (2 atoms): 27 s on 8 vCPUs (AMD EPYC)."]}